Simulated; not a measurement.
{"formula": "Cd2Re2O7", "space_group": "I-4m2", "property": "sound speeds, the Debye temperature, and rough estimates of the thermal conductivity", "method": {"name": "Christoffel's equation for sound, starting from the crystal as relaxed in BEEF-vdW", "program": "VASP 6.6.1", "run_in": "BEEF-vdW", "by_quantity": ["Debye temperature, longitudinal speed of sound, transverse speed of sound: BEEF-vdW, from the elastic constants"], "in_general": "The elastic constants, from strained cells in the ground state's own method, give the speeds and the Debye temperature. Cahill's model gives the conductivity of a glass, and Slack's formula a rough one for the crystal, with no scattering calculated and the anharmonicity guessed from Poisson's ratio. In our test on 51 measured crystals, with r²SCAN's elastic constants, Slack's was typically off by a factor of 2.6, either way. The ground state's own program gives the stresses. Our own scripts fit the elastic constants to them, and apply the published formulas.", "caveats": ["The ground state's runs didn't search the filling of the open d or f shell, so a state of lower energy, perhaps with a gap, may have been missed."]}, "values": {"longitudinal_sound_speed_of_a_polycrystal_in_km/s": 5.54, "shear_sound_speed_of_a_polycrystal_in_km/s": 3.0, "Debye_mean_of_the_sound_speeds_in_km/s": 3.35, "highest_sound_speed_in_any_direction_in_km/s": 5.62, "lowest_sound_speed_in_any_direction_in_km/s": 2.82, "acoustic_impedance_of_a_polycrystal_in_MRayl": 46.5, "Debye_temperature_from_the_elastic_constants_in_K": 427, "least_lattice_thermal_conductivity_at_300_K_by_Cahill's_model_in_W/(m_K)": 1.03, "lattice_thermal_conductivity_at_300_K_by_Slack's_formula_in_W/(m_K)": null}, "structure": {"cell": {"a": 7.337, "c": 10.418}, "sites": [["Cd", "8i", 0.2385, 0, 0.8632], ["Re", "8i", 0.2514, 0, 0.3764], ["O", "2a", 0, 0, 0], ["O", "2c", 0, 0.5, 0.25], ["O", "4e", 0, 0, 0.2981], ["O", "4f", 0, 0.5, 0.5764], ["O", "8g", 0.3175, 0.3175, 0], ["O", "8h", 0.3027, 0.8027, 0.25]], "relaxed_in": "BEEF-vdW", "starting_structure": "a measured one from the Crystallography Open Database"}, "notes_on_the_results": {"notes": ["Sound, from the elastic constants by VASP's BEEF-vdW: in a polycrystal 5.54 km/s lengthwise and 3.00 in shear, from a bulk modulus of 157 GPa, a shear modulus of 75.7 GPa and a density of 8.40 g/cm³. Its acoustic impedance is 46.5 MRayl.", "The three waves' speeds in km/s are 5.50, 3.13 and 2.91 along a; 5.44, 3.13 and 3.13 along c. Over all directions they range from 2.82 to 5.62.", "Debye temperature: 427 K, from a mean speed of 3.35 km/s, which is over the single crystal's directions and weights the slowest waves most.", "Cahill's model gives 1.03 W/(m K) at 300 K for the conductivity that its lattice would have as a glass, which is roughly the least that it could have.", "In BEEF-vdW it is a metal, whose electrons carry and scatter heat, so Slack's estimate is left out."]}, "run_times": {"this_calculation": ["The learned potential PET-OMat, finite-difference Hessian to precondition DFT's relaxation, 5 runs (44 atoms): 15 to 20 s each on 4 vCPUs (AMD EPYC), summing to 90 s.", "VASP, BEEF-vdW relaxation in a fixed cell for the elastic constants, 5 runs (44 atoms, 245 k-points, spin-polarised): from 71 min (2 steps) to 8.9 h (8 steps) on 32 vCPUs, summing to 24 h.", "Together these used 778 vCPU-hours."]}}